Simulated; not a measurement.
{"material": "amorphous SiO₂/largely crystalline HfO₂ with an oxide layer of 75% Zr and 25% Pb", "family": "dipole layers between amorphous silica and largely crystalline hafnia", "design": {"dopant": "Zr", "codopant": "Pb", "share": 25}, "added_cations_1e14_per_cm2": {"Pb": 1.81, "Zr": 5.44}, "method": "Learned potentials made this structure. NEP89 quenched the two films, and PET-MAD relaxed them, and then, with every mass set to 25 u, melted the middle of the stack at 5000 K, held it at 3200 K for 4.5 ps, cooled it to 1400 K in 9 ps and then to 100 K, and relaxed it. r²SCAN at 500 eV (PAW, Γ point, dipole correction) then relaxed it for up to 12 steps, towards 0.12 eV/Å. Atoms tagged 0 stayed where the potentials put them, and those tagged 2 moved as one body. The undoped stacks' and crystalline oxides' values were calculated beforehand in the DFT code, with the same PAW files. A threshold shift is the vacuum step of a blank, which is the same stack with a layer of HfO₂, less this stack's.", "check_against_measurements": "This method missed its check: for six elements, differences between mean shifts were 0.32 V off, where 0.25 was allowed and predicting no change gives 0.44. That supports a large change's direction, and not its size. The other quantities are unchecked. No measured shift was compared for Pb. No measured shift was compared for Zr.", "limits": "There is no silicon channel, gate metal or fixed charge, and the layer was put at the interface by hand. The potentials have no explicit long-range electrostatics. PET-MAD's energies favour large dipoles more than r²SCAN's do, so it probably exaggerates differences between layers. The slab's free faces can set its gap. The melt's height is fixed by an assumed volume for each oxide, which the added thickness mostly repeats.", "note": "This is one small glass. Its step scatters from glass to glass by 0.6 to 1.2 V, depending on the layer, so only the mean of many is a prediction. A state's shares are as the DFT code divides it among the atoms, and another division would give other shares.", "zero_of_the_shifts": "The blank only adds HfO₂ to HfO₂, which should shift nothing, yet its vacuum step lies 0.26 ± 0.05 V from that of the stack with no layer, for an unknown cause. So the zero of these shifts is unsure by about that much, and those from the blank were mostly more negative than the measured ones. This layer's mean shift is negative from the blank and positive from the stack with no layer, so the calculation doesn't show which way it moves a threshold.", "threshold_shift_of_all_cells_V": {"mean": -0.246, "standard_error": 0.059, "cells": 128, "mean_from_the_stack_with_no_layer": 0.019}, "r2SCAN": {"vacuum_step_hafnia_less_silica_eV": -0.932, "slab_gap_eV": 4.404, "highest_filled_state_shares": {"O": 0.95, "Si": 0.0, "Hf": 0.04, "Zr": 0.0, "Pb": 0.0}, "lowest_empty_state_shares": {"O": 0.35, "Si": 0.01, "Hf": 0.12, "Zr": 0.51, "Pb": 0.01}, "threshold_shift_V": -0.763, "largest_force_left_eV_per_angstrom": 0.234, "dopants": {"Pb": {"effective_coordination_number": 3.76, "oxygen_bond_angstrom": 2.361, "share_of_its_oxygens_on_Si": 0.12, "share_of_its_oxygens_on_Hf": 0.75}, "Zr": {"effective_coordination_number": 5.35, "oxygen_bond_angstrom": 2.082, "share_of_its_oxygens_on_Si": 0.23, "share_of_its_oxygens_on_Hf": 0.69}}, "Si_O_Si_bridges": 44, "oxygens_on_one_Si": 8, "O_O_bonds": 0}, "structure_from_the_learned_potentials": {"cell_angstrom": [10.5, 10.5, 29.0], "elements": "O O O O O Si Si O O O O O O O Si O O Si O O O Si Si Si Si O O Si O O O Si O Si O O O O O O O Si O O O Si O Si O O Si Si O O Si O Si O O Si Si O O O Si O Si O O Si O Si O O O O Hf Hf O Hf Hf O O O O O O O O Hf O O Hf Hf O Hf O Hf Hf O O O Hf O Hf Hf O Hf O Hf O O O O Hf O Hf Hf O Hf O Hf O Hf O O O O O O O O O O O O O O O Hf Hf Hf O O O O Zr Zr O O Zr Zr Pb O O O O Zr O O O O Pb Zr O O", "tags": "0001000011000001111000010111010011111001001001101011111011010011100111102112122122111112222121222111112112221121221212221112111222121122212121121111111111111111111111", "positions_angstrom": [[8.595, 2.858, 5.214], [7.49, 2.323, 7.524], [4.572, 2.184, 7.808], [4.078, 6.541, 11.998], [8.938, 7.068, 8.465], [7.246, 3.088, 6.115], [4.482, 1.883, 6.219], [7.182, 4.684, 6.398], [7.579, 3.498, 11.884], [4.628, 0.146, 9.528], [0.291, 10.341, 7.878], [3.583, 8.041, 5.762], [9.866, 8.601, 6.172], [5.073, 6.066, 6.326], [10.054, 2.414, 5.816], [10.016, 4.449, 11.737], [2.272, 4.591, 12.017], [4.699, 1.766, 9.402], [3.463, 2.332, 10.299], [5.875, 2.416, 5.535], [7.478, 7.368, 6.364], [3.532, 6.531, 6.366], [8.811, 2.454, 8.446], [6.37, 8.1, 15.024], [6.568, 6.095, 6.901], [8.786, 3.682, 9.471], [9.812, 7.982, 12.407], [2.221, 1.57, 11.035], [2.935, 6.519, 7.887], [3.597, 5.051, 9.818], [10.207, 0.818, 5.478], [3.209, 9.513, 6.35], [4.751, 8.278, 17.914], [9.405, 9.412, 11.78], [2.07, 0.212, 10.134], [2.377, 1.319, 12.624], [8.984, 1.14, 9.358], [2.65, 5.409, 5.552], [6.499, 6.269, 8.522], [5.969, 2.305, 10.275], [4.184, 0.282, 5.974], [2.167, 3.931, 6.093], [1.042, 5.257, 9.778], [8.343, 9.506, 7.991], [10.048, 2.59, 7.426], [7.645, 6.831, 9.544], [4.958, 4.124, 11.96], [9.527, 10.202, 8.888], [8.065, 5.792, 10.677], [0.786, 3.398, 5.39], [3.75, 5.064, 11.434], [3.678, 8.121, 11.934], [9.832, 9.372, 10.214], [6.953, 7.944, 10.529], [0.982, 4.246, 11.076], [2.064, 4.099, 7.728], [3.251, 9.761, 9.495], [3.249, 8.423, 10.386], [1.741, 9.798, 5.754], [8.601, 4.324, 10.936], [8.673, 8.107, 7.196], [3.147, 9.31, 7.952], [2.375, 1.023, 18.111], [6.908, 8.021, 13.474], [6.66, 8.668, 11.987], [3.262, 2.797, 5.689], [2.335, 5.307, 8.798], [4.809, 7.688, 15.083], [5.067, 9.011, 12.082], [6.04, 2.908, 11.813], [7.815, 9.842, 11.937], [0.245, 10.005, 6.288], [4.066, 2.755, 23.719], [5.202, 2.806, 20.01], [9.794, 9.308, 17.595], [1.624, 2.754, 23.78], [8.955, 1.024, 19.641], [2.773, 4.504, 23.354], [9.274, 8.003, 21.765], [6.047, 1.135, 14.936], [0.185, 6.253, 22.255], [9.314, 9.759, 23.716], [5.19, 6.321, 20.013], [5.213, 0.969, 18.217], [0.059, 7.003, 15.039], [5.183, 9.684, 20.072], [2.472, 8.414, 12.968], [9.314, 2.758, 23.718], [6.872, 2.756, 23.773], [2.772, 1.004, 23.353], [6.553, 1.006, 21.955], [7.906, 6.254, 19.917], [8.019, 4.505, 23.347], [3.83, 4.483, 19.63], [1.624, 9.752, 23.778], [0.187, 2.755, 22.25], [9.276, 1.012, 21.762], [1.252, 2.752, 18.552], [3.817, 1.015, 19.67], [0.36, 1.276, 15.29], [7.659, 4.554, 18.05], [2.522, 6.419, 16.425], [2.773, 8.002, 23.356], [6.604, 9.572, 15.818], [1.131, 9.951, 18.485], [5.435, 6.256, 22.245], [6.549, 4.506, 21.956], [8.02, 8.005, 23.348], [7.736, 0.921, 17.794], [6.4, 2.776, 18.206], [4.026, 1.006, 21.768], [1.876, 9.466, 15.513], [6.873, 6.256, 23.771], [4.066, 9.758, 23.725], [9.087, 7.954, 19.569], [4.024, 8.01, 21.769], [3.675, 8.074, 19.675], [8.022, 1.006, 23.345], [1.301, 1.005, 21.964], [0.188, 9.753, 22.249], [10.462, 6.261, 20.141], [6.407, 9.777, 18.35], [2.668, 2.752, 20.002], [5.435, 2.755, 22.247], [7.864, 9.802, 19.818], [7.258, 6.974, 15.828], [10.342, 1.218, 18.078], [1.299, 4.506, 21.968], [1.626, 6.253, 23.786], [4.069, 6.256, 23.722], [2.063, 8.199, 18.138], [6.874, 9.756, 23.773], [9.92, 6.87, 17.888], [2.635, 9.817, 19.965], [9.27, 4.512, 21.763], [4.022, 4.51, 21.766], [9.314, 6.255, 23.727], [8.107, 1.303, 14.933], [1.301, 8.0, 21.967], [9.33, 0.461, 16.266], [5.435, 9.757, 22.25], [9.113, 4.544, 19.601], [5.146, 4.549, 18.056], [6.551, 8.007, 21.957], [0.997, 2.634, 10.778], [10.436, 9.731, 20.091], [2.446, 1.001, 14.656], [0.582, 8.521, 13.874], [7.496, 7.996, 18.155], [2.733, 2.728, 15.402], [6.529, 6.189, 18.421], [1.329, 6.058, 18.111], [9.697, 1.958, 13.395], [5.882, 1.918, 13.081], [2.53, 4.272, 17.992], [10.437, 2.742, 20.141], [4.247, 0.268, 15.067], [3.297, 8.213, 16.242], [2.683, 6.232, 19.669], [5.902, 2.626, 16.205], [10.336, 10.405, 12.678], [9.484, 9.336, 15.074], [4.034, 4.404, 15.75], [9.154, 7.691, 16.224], [0.024, 4.352, 18.138], [7.91, 2.724, 19.705]]}, "structure_after_r2SCAN": {"cell_angstrom": [10.5, 10.5, 29.0], "elements": "O O O O O Si Si O O O O O O O Si O O Si O O O Si Si Si Si O O Si O O O Si O Si O O O O O O O Si O O O Si O Si O O Si Si O O Si O Si O O Si Si O O O Si O Si O O Si O Si O O O O Hf Hf O Hf Hf O O O O O O O O Hf O O Hf Hf O Hf O Hf Hf O O O Hf O Hf Hf O Hf O Hf O O O O Hf O Hf Hf O Hf O Hf O Hf O O O O O O O O O O O O O O O Hf Hf Hf O O O O Zr Zr O O Zr Zr Pb O O O O Zr O O O O Pb Zr O O", "tags": "0001000011000001111000010111010011111001001001101011111011010011100111102112122122111112222121222111112112221121221212221112111222121122212121121111111111111111111111", "positions_angstrom": [[8.595, 2.858, 5.214], [7.49, 2.323, 7.524], [4.572, 2.184, 7.808], [4.3, 6.54, 11.872], [8.938, 7.068, 8.465], [7.246, 3.088, 6.115], [4.482, 1.883, 6.219], [7.182, 4.684, 6.398], [7.612, 3.513, 11.861], [4.726, 0.147, 9.493], [0.291, 10.341, 7.878], [3.583, 8.041, 5.762], [9.866, 8.601, 6.172], [5.073, 6.066, 6.326], [10.054, 2.414, 5.816], [10.068, 4.451, 11.74], [2.346, 4.706, 12.015], [4.79, 1.764, 9.362], [3.593, 2.352, 10.282], [5.875, 2.416, 5.535], [7.478, 7.368, 6.364], [3.532, 6.531, 6.366], [8.811, 2.454, 8.446], [6.644, 7.763, 14.694], [6.568, 6.095, 6.901], [8.83, 3.688, 9.471], [10.166, 7.726, 12.121], [2.35, 1.6, 10.996], [2.935, 6.519, 7.887], [3.618, 5.026, 9.78], [10.207, 0.818, 5.478], [3.209, 9.513, 6.35], [5.108, 8.197, 17.288], [9.707, 9.182, 11.623], [2.153, 0.266, 10.072], [2.577, 1.327, 12.564], [8.998, 1.138, 9.383], [2.65, 5.409, 5.552], [6.499, 6.269, 8.522], [6.092, 2.355, 10.136], [4.184, 0.282, 5.974], [2.167, 3.931, 6.093], [1.059, 5.299, 9.792], [8.343, 9.506, 7.991], [10.048, 2.59, 7.426], [7.681, 6.795, 9.5], [5.004, 4.078, 11.904], [9.527, 10.202, 8.888], [8.083, 5.796, 10.674], [0.786, 3.398, 5.39], [3.84, 5.074, 11.382], [3.995, 8.132, 11.96], [9.967, 9.233, 10.048], [7.054, 8.002, 10.369], [1.049, 4.299, 11.098], [2.064, 4.099, 7.728], [3.333, 9.79, 9.486], [3.399, 8.532, 10.493], [1.741, 9.798, 5.754], [8.65, 4.34, 10.937], [8.673, 8.107, 7.196], [3.147, 9.31, 7.952], [2.85, 0.809, 17.45], [7.288, 7.674, 13.188], [6.944, 8.575, 11.88], [3.262, 2.797, 5.689], [2.335, 5.307, 8.798], [5.104, 7.4, 14.578], [5.387, 9.006, 12.113], [6.104, 2.888, 11.696], [8.149, 9.688, 11.898], [0.245, 10.005, 6.288], [4.608, 2.599, 23.072], [5.713, 2.66, 19.385], [10.075, 9.15, 17.095], [2.166, 2.598, 23.133], [9.48, 0.873, 19.033], [3.315, 4.348, 22.707], [9.815, 7.848, 21.118], [6.226, 0.888, 14.581], [0.727, 6.097, 21.608], [9.856, 9.603, 23.069], [5.692, 6.161, 19.378], [5.659, 0.787, 17.594], [0.324, 6.788, 14.681], [5.65, 9.512, 19.468], [2.925, 8.392, 13.16], [9.855, 2.602, 23.071], [7.414, 2.6, 23.126], [3.314, 0.848, 22.706], [7.095, 0.85, 21.308], [8.424, 6.044, 19.286], [8.561, 4.35, 22.7], [4.322, 4.378, 19.022], [2.166, 9.596, 23.131], [0.729, 2.6, 21.602], [9.818, 0.856, 21.115], [1.793, 2.628, 17.717], [4.256, 0.856, 19.031], [0.48, 1.232, 14.696], [8.156, 4.324, 17.419], [2.87, 6.381, 15.787], [3.314, 7.847, 22.708], [6.919, 9.243, 15.426], [1.575, 9.779, 17.775], [5.977, 6.1, 21.598], [7.091, 4.35, 21.309], [8.562, 7.849, 22.7], [8.152, 0.786, 17.227], [6.872, 2.621, 17.636], [4.567, 0.85, 21.121], [1.936, 9.494, 15.46], [7.415, 6.1, 23.124], [4.608, 9.602, 23.078], [9.53, 7.842, 19.001], [4.566, 7.854, 21.121], [4.114, 7.932, 19.074], [8.564, 0.85, 22.698], [1.843, 0.849, 21.317], [0.73, 9.598, 21.602], [11.006, 6.085, 19.506], [6.837, 9.603, 17.801], [3.178, 2.615, 19.231], [5.977, 2.6, 21.599], [8.331, 9.677, 19.252], [7.452, 6.606, 15.542], [10.801, 1.056, 17.4], [1.841, 4.35, 21.321], [2.168, 6.097, 23.139], [4.61, 6.1, 23.075], [2.489, 8.007, 17.604], [7.416, 9.601, 23.126], [10.317, 6.738, 17.354], [3.089, 9.682, 19.322], [9.812, 4.356, 21.116], [4.564, 4.354, 21.118], [9.856, 6.099, 23.08], [8.256, 0.96, 14.438], [1.843, 7.844, 21.32], [9.609, 0.274, 15.762], [5.976, 9.601, 21.603], [9.633, 4.351, 18.961], [5.613, 4.405, 17.423], [7.093, 7.851, 21.309], [1.136, 2.692, 10.786], [10.926, 9.578, 19.455], [2.578, 0.908, 14.562], [0.868, 8.322, 13.627], [7.913, 7.838, 17.635], [2.72, 2.579, 15.527], [7.034, 5.963, 17.79], [1.754, 5.963, 17.58], [9.734, 1.684, 12.86], [5.907, 1.747, 12.809], [3.022, 4.286, 17.396], [10.986, 2.574, 19.448], [4.396, -0.022, 14.847], [3.652, 8.202, 15.672], [3.167, 6.096, 19.125], [6.219, 2.462, 15.676], [10.728, 10.154, 12.408], [9.71, 9.102, 14.616], [4.182, 4.338, 15.33], [9.373, 7.508, 15.814], [0.508, 4.218, 17.464], [8.419, 2.558, 19.118]]}, "run_times": ["melt and quench of 2 cells with the learned potential PET-MAD, 64 runs (166 atoms): 2,293 to 5,320 s each on 4 vCPUs (AMD EPYC, Intel Xeon).", "r²SCAN relaxation, 128 runs (166 atoms): 128 to 1,080 s each on 16 vCPUs (AMD EPYC, Intel Xeon).", "HSE06 single point, 4 runs (166 atoms): 468 to 737 s each on 16 vCPUs (AMD EPYC, Intel Xeon)."]}